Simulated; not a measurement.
{"formula": "MgSiP2", "space_group": "I-42d", "property": "relaxed structure and ground state", "method": {"name": "r²SCAN", "program": "VASP 6.6.1", "in_general": "The crystal is relaxed with density functional theory in VASP, a plane-wave PAW code, using r²SCAN, a meta-GGA functional, with spin. DFT starts from a learned potential's guess (PET-MAD or PET-OMat) where that lies near the starting structure, and from the starting structure too where the guess goes far. A few collinear magnetic orders are tried wherever a moment survives, and the relaxation keeps the starting symmetry unless such an order lowers it. All this is at 0 K, for perfectly ordered crystals, without zero-point energy, spin–orbit coupling, a Hubbard U or long-range dispersion forces. VASP gives the energies, forces and stresses, and our own optimiser moves the atoms and the cell, with the stress corrected for the finite cutoff."}, "structure": {"cell": {"a": 5.714, "c": 10.192}, "sites": [["Mg", "4a", 0, 0, 0], ["Si", "4b", 0, 0, 0.5], ["P", "8d", 0.2924, 0.25, 0.125]], "relaxed_in": "r²SCAN", "starting_structure": "a calculated one from the Open Quantum Materials Database", "before_relaxation": {"space_group": "I-42d", "cell": {"a": 5.737, "c": 10.253}, "sites": [["Mg", "4a", 0, 0, 0], ["Si", "4b", 0, 0, 0.5], ["P", "8d", 0.2911, 0.25, 0.125]]}}, "values": {"volume_Å3_per_atom": 20.8, "density_g_per_cm3": 2.28, "formation_energy_eV_per_atom": -0.526, "cohesive_energy_eV_per_atom": 3.82, "band_gap_eV": 1.62, "least_direct_gap_eV": 1.62, "magnetic_order": "none"}, "notes_on_the_results": {"notes": ["Relaxed MgSiP₂: space group I-42d, 8 atoms in the primitive cell, 20.80 Å³ per atom, 2.28 g/cm³", "Neighbours: Mg has 4 P at 2.54 Å [MgP₄ tetrahedron, angles 105 to 120°]. Si has 4 P at 2.25 Å [SiP₄ tetrahedron]. P has 2 Si at 2.25 Å (116° apart) and 2 Mg at 2.54 Å. The shortest Mg–Mg distance is 3.83 Å, Mg–Si 3.83 Å and Si–Si 3.83 Å.", "Formation energy: −0.526 eV per atom, from hcp Mg (space group P6_3/mmc), Si (space group Fd-3m) and black P (space group Cmce; measured enthalpies start from red P or else from white P, which lies higher).", "Magnetism: no moments survive from a start with parallel spins.", "Band gap (r²SCAN): 1.62 eV, direct, at Γ."]}, "run_times": {"this_calculation": ["VASP, r²SCAN single point, 2 runs (8 atoms): 35 s (32 k-points, spin-polarised, light settings) and 44 s (147 k-points) on 4 vCPUs (Intel Xeon).", "The learned potential PET-OMat, finite-difference Hessian to precondition DFT's relaxation (8 atoms): 11 s on 4 vCPUs (AMD EPYC).", "VASP, r²SCAN relaxation (8 atoms, 32 k-points, 3 steps): 82 s on 4 vCPUs (Intel Xeon).", "VASP, r²SCAN single point with band energies (8 atoms, 75 k-points, bands at 53 k-points): 1.9 min on 4 vCPUs (Intel Xeon).", "Together these used 19 vCPU-minutes."]}}